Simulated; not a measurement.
{"fragment": "CH2CHCH", "formula": "C3H4", "face": "NiAl(110)", "about": "Part of a network of reactions for the thermal atomic layer deposition of NiAl on itself. The slab was cut from the crystal at rev-vdW-DF2's lattice (a = 2.881 Å), and is 6.2 Å thick, with its lowest 50% of atoms held and Al and Ni outermost. In rev-vdW-DF2 it had the lowest surface energy of 8 endings of 5 low-index faces that aren't polar, each in its smallest cell, at chemical potentials midway between those of the film's equilibria with its two neighbouring solids. In rev-vdW-DF2's tests of this slab with Cl, CO and an adatom, a finer k-mesh than the energies' moved an energy of adsorption by up to 0.02 eV (1.2%), a wider cell (where the site was the same) by 0.01 eV (1.1%), and more held layers by 0.04 eV (2.9%), where the percentages are of those energies' mean size.", "method": "Plane-wave PAW DFT. rev-vdW-DF2 made the structures and vibrations, from starts that learned potentials proposed, and r²SCAN+rVV10, optB88-vdW and RPBE are single points on those structures. optB88-vdW is close kin to rev-vdW-DF2, so their agreement shows little, and RPBE has no dispersion, so it binds large fragments too weakly. A star marks what is adsorbed. Each fragment is alone in its cell on a clean face, where a film that grows is crowded and rough. Energies are electronic, with no zero-point energy unless they say so. The slab is Al32Ni32, with its lowest 32 atoms held, in a cell of 0.94 nm² by 22.5 Å, with a dipole correction. Its k-mesh is 2×2 shifted for structures and 3×3 for energies, which are extrapolated from a Gaussian smearing of 0.2 eV. Each energy had a search for lower electronic states. rev-vdW-DF2's also tested for a magnet, and the other methods have spin only where it found one. Free molecules and solids were relaxed in rev-vdW-DF2 too, in cells and meshes of their own, and each method has one cutoff for them and the slab. Atoms count as bonded within 1.22 times the sum of their covalent radii plus 0.1 Å, and hollows of different stacking aren't told apart. Wavenumbers are with the slab held still, so by the reduced mass the stretch of a bond to one of its atoms is too low, by up to about half where that atom is much the lighter.", "search": "The learned potential PET-MAD relaxed 48 starts, which were made by docking it at random sites. It then tried 32 changes to the lowest. Another learned potential relaxed 96 more starts. DFT relaxed 5 of the proposed structures.", "known_errors": ["Against 9 binding energies of H, O and small molecules on Ru, Rh and Ir, derived from measurements, the mean absolute error was 0.33 eV (29% of the mean size) in rev-vdW-DF2, 0.49 (43%) in r²SCAN+rVV10, 0.33 (29%) in optB88-vdW and 0.29 (25%) in RPBE. In rev-vdW-DF2, all of them were too strong. RPBE's error is mostly that of NH₃ and two alkanes, which it binds too weakly or not at all. In rev-vdW-DF2, 7 differences between them of over 0.2 eV (0.61 on average) were 25% off, and 100% had the right sign. So rev-vdW-DF2 missed our pass mark (0.2 eV and 25%, with differences under 50% off and 85% right in sign). Trends between faces are barely tested. No measured case had a halogen, a precursor or a large ligand, or was on Mo or a compound.", "A random 75 early fragments were searched again, about three times as hard and from another seed. In rev-vdW-DF2 that found a state over 0.1 eV lower (3% of a mean formation energy) in 6 of them, by at most 0.8 eV. The larger ones among them had had about 50 to 65 starts on PET-MAD, where later ones have 112."], "formation_energy_eV": {"reaction": "3 CH4(g) → CH2CHCH* + 4 H2(g)", "rev-vdW-DF2": 3.38, "r²SCAN+rVV10": 3.58, "optB88-vdW": 3.39, "RPBE": 4.54, "range": "1.16 eV, 31% of their mean size (0.20 eV without RPBE)", "signs": "agree"}, "in_rev-vdW-DF2": {"bonded": "C to 1 Al and 1 Ni (×2); C to 1 Ni", "bonds_to_the_slab_Å": {"C1–Al(s)": [2.0], "C1–Ni(s)": [2.07], "C3–Ni(s)": [2.19], "C5–Al(s)": [2.11], "C5–Ni(s)": [2.27]}, "own_bonds_Å": {"C1–H2": 1.1, "C1–C3": 1.41, "C3–H4": 1.1, "C3–C5": 1.47, "C5–H6": 1.1, "C5–H7": 1.13}, "bader_charge_e": -1.4, "bader_charges_e": {"C1": -0.81, "H2": 0.0, "C3": -0.09, "H4": 0.04, "C5": -0.59, "H6": 0.04, "H7": 0.01}, "work_function_eV": {"clean": 4.89, "with_it": 4.41}, "d_band_centre_of_the_bonded_atoms_when_clean_eV": -1.53, "largest_move_of_a_slab_atom_Å": 0.22, "wavenumbers_cm-1": "144 204 244 341 405 446 500 595 784 884 930 1008 1043 1139 1232 1348 1379 2599 2924 2976 3010", "poses_and_their_eV_above_it_on_the_structures_mesh": [["C to 1 Al and 1 Ni (×2); C to 1 Ni", 0.0], ["C to 1 Al and 2 Ni; C to 1 Ni; C to 1 Al", 0.11], ["C to 1 Al and 2 Ni; C to 1 Ni; C to 1 Al", 0.17], ["C to 1 Al and 2 Ni; C to 1 Ni; C to 1 Al and 1 Ni", 0.18], ["C to 1 Al and 1 Ni (×2); C to 1 Al", 0.23]], "structure_Å": "C1 0.00 0.00 1.52; H2 0.02 0.94 2.10; C3 0.95 -0.95 1.94; H4 1.72 -0.68 2.66; C5 0.77 -2.39 1.68; H6 1.26 -3.06 2.41; H7 -0.33 -2.67 1.73; Al(s) -1.39 -0.32 0.11; Ni(s) 1.29 -0.17 -0.08; Al(s) 2.02 -2.75 0.01; Ni(s) -0.54 -2.85 -0.12"}, "run_times": ["a search for a fragment's poses with the learned potential PET-MAD (71 atoms): 145 s on 16 vCPUs (AMD EPYC).", "relaxations with a learned potential, and not DFT (71 atoms): 23 s on one shared H100.", "rev-vdW-DF2 relaxation of a slab, 6 runs (64 to 71 atoms): 23 to 46 s each on 16 vCPUs (AMD EPYC).", "rev-vdW-DF2 single point on a slab, with a search for lower electronic states, 3 runs (64 to 71 atoms): 11 to 148 s each on 16 vCPUs (AMD EPYC).", "r²SCAN+rVV10 single point on a slab, with a search for lower electronic states, 2 runs (64 to 71 atoms): 59 to 71 s each on 16 vCPUs (AMD EPYC).", "optB88-vdW single point on a slab, with a search for lower electronic states, 2 runs (64 to 71 atoms): 18 to 22 s each on 16 vCPUs (AMD EPYC).", "RPBE single point on a slab, with a search for lower electronic states, 2 runs (64 to 71 atoms): 17 to 19 s each on 16 vCPUs (AMD EPYC).", "rev-vdW-DF2 force constants of an adsorbate by finite differences in the DFT code, 2 runs (71 atoms): 155 to 229 s each on 16 vCPUs (AMD EPYC)."]}